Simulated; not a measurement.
{"formula": "GdMo2SbO9", "space_group": "C2/c", "property": "effective masses", "method": {"name": "r²SCAN without spin–orbit coupling or phonons, as the bare bands' conductivity masses, averaged over each edge's carriers at 300 K", "program": "The DFT code and BoltzTraP2 26.3.1"}, "notes": ["A carrier's mass is the harmonic mean over directions.", "The distance to the next band is the least at one k-point, among the states within 0.1 eV of the edge.", "A density-of-states mass is that of one band with both spins which would hold as many carriers.", "The moments are held in their order, which a real crystal may have lost at 300 K. Another order, even of nearly the same energy, can halve or double a heavy mass.", "Values are capped at 50 mₑ. A heavier mass is only rough, and the interpolation's noise can make it far too light.", "Coordinates of k are in the reciprocal axes of the conventional cell.", "The remaining notes are on the crystal's structure and ground state.", "In a wide-gap oxide of Ti, V, Nb, Ta, Mo or W, the gap in r²SCAN is typically 0 to 15% below the measured edge of absorption, by our tests.", "r²SCAN can choose the wrong magnetic order, or give one to a crystal that really has none."], "caution": "Some of these results are doubtful; see the notes after them.", "values": {"electron_mass_mₑ": 3.1, "electron_masses_by_direction_mₑ": {"at 8° from [10−1]": 2.3, "at 5° from [101]": 3.5, "along b": 4.0}, "electron_density_of_states_mass_mₑ": 3.0, "effective_density_of_conduction_states_at_300_K_per_cm3": 1.3e+20, "conduction_bottom_at": "near k = (0.42, 0, 0.11)", "distance_to_the_next_conduction_band_of_its_spin_eV": 0.0, "distance_to_the_conduction_bottom_of_the_other_spin_eV": 0.02, "hole_mass_mₑ": 14, "hole_masses_by_direction_mₑ": {"along [10−1]": 7.1, "at 11° from [101]": 18, "along b": "over 50"}, "hole_density_of_states_mass_mₑ": 8.7, "effective_density_of_valence_states_at_300_K_per_cm3": 6.4e+20, "valence_top_at": "Γ", "distance_to_the_next_valence_band_of_its_spin_eV": 0.0, "distance_to_the_valence_top_of_the_other_spin_eV": 0.0}, "structure": {"cell": {"a": 12.985, "b": 14.243, "c": 10.792, "beta": 123.8}, "sites": [["Gd", "4e", 0, 0.1252, 0.25], ["Gd", "4e", 0, 0.6725, 0.25], ["Mo", "8f", 0.1537, 0.1063, 0.0272], ["Mo", "8f", 0.2468, 0.1877, 0.6964], ["Sb", "8f", 0.1348, 0.4835, 0.5353], ["O", "8f", 0.0183, 0.4422, 0.6005], ["O", "8f", 0.0798, 0.0156, 0.8999], ["O", "8f", 0.0838, 0.213, 0.9367], ["O", "8f", 0.1197, 0.2625, 0.2757], ["O", "8f", 0.1371, 0.0876, 0.1771], ["O", "8f", 0.1404, 0.1638, 0.5075], ["O", "8f", 0.18, 0.2677, 0.7559], ["O", "8f", 0.1886, 0.4083, 0.9248], ["O", "8f", 0.2105, 0.4221, 0.1998]], "relaxed_in": "r²SCAN", "starting_structure": "a calculated one from the Materials Project"}, "ground_state": {"method": "r²SCAN", "program": "dft", "energy_above_hull_meV_per_atom": 0, "magnetic_order": "ferromagnetic", "kind_of_order_is_decided_in_this_method": false}, "notes_on_the_results": {"notes": ["Holes, whose edge lies at Γ: 7.06 mₑ along [10−1], 17.9 at 11° from [101] and 51 along b, with a harmonic mean of 13.8. Their density-of-states mass, that of one band with both spins which would hold as many carriers as all their valleys do, is 8.68 mₑ. At the edge's own wavevector, the next band of its spin lies 0.06 eV lower. Among the states within 0.1 eV of the edge, that vertical distance falls to zero. The other spin's edge lies at about the same level.", "The remaining notes are on the crystal's structure and ground state.", "The magnetic order is undecided, since the lowest states are too close to rank with confidence."], "on_the_method": {"known_error": "We have no test on magnets or on bands as narrow as its electrons' and holes', whose masses depend strongly on the functional, and whose real carriers often hop as small polarons."}}, "run_times": {"this_property": ["r²SCAN single point with band energies, 12 runs (52 atoms, 48 k-points, spin-polarised): from 47 s (bands at 2 k-points) to 3.6 min (bands at 108 k-points) on 16 vCPUs (AMD EPYC), summing to 32 min.", "BoltzTraP2, band interpolation and Boltzmann transport (52 atoms, 27 bands, 423 irreducible k-points): 6 s on 4 vCPUs (AMD EPYC).", "Together these used 8.6 vCPU-hours."]}}